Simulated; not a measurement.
{"material": "amorphous SiO₂/largely crystalline HfO₂ with an oxide layer of 75% P and 25% La", "family": "dipole layers between amorphous silica and largely crystalline hafnia", "design": {"dopant": "La", "codopant": "P", "share": 75}, "added_cations_1e14_per_cm2": {"La": 1.81, "P": 5.44}, "method": "Learned potentials made this structure. NEP89 quenched the two films, and PET-MAD relaxed them, and then, with every mass set to 25 u, melted the middle of the stack at 5000 K, held it at 3200 K for 4.5 ps, cooled it to 1400 K in 9 ps and then to 100 K, and relaxed it. r²SCAN at 500 eV (PAW, Γ point, dipole correction) then relaxed it for up to 12 steps, towards 0.12 eV/Å. Atoms tagged 0 stayed where the potentials put them, and those tagged 2 moved as one body. The undoped stacks' and crystalline oxides' values were calculated beforehand in the DFT code, with the same PAW files. A threshold shift is the vacuum step of a blank, which is the same stack with a layer of HfO₂, less this stack's. In trials with P alone, no chain of bonds joined the silica to the hafnia in 3 of 16 cells. The shift of such a cell is that of two separate faces with the oxide between them, and not of a bonded gate stack.", "check_against_measurements": "This method missed its check: for six elements, differences between mean shifts were 0.32 V off, where 0.25 was allowed and predicting no change gives 0.44. That supports a large change's direction, and not its size. The other quantities are unchecked. No measured shift was compared for P.", "limits": "There is no silicon channel, gate metal or fixed charge, and the layer was put at the interface by hand. The potentials have no explicit long-range electrostatics. PET-MAD's energies favour large dipoles more than r²SCAN's do, so it probably exaggerates differences between layers. The slab's free faces can set its gap. The melt's height is fixed by an assumed volume for each oxide, which the added thickness mostly repeats.", "note": "This is one small glass. Its step scatters from glass to glass by 0.6 to 1.2 V, depending on the layer, so only the mean of many is a prediction. A state's shares are as the DFT code divides it among the atoms, and another division would give other shares.", "zero_of_the_shifts": "The blank only adds HfO₂ to HfO₂, which should shift nothing, yet its vacuum step lies 0.26 ± 0.05 V from that of the stack with no layer, for an unknown cause. So the zero of these shifts is unsure by about that much, and those from the blank were mostly more negative than the measured ones.", "threshold_shift_of_all_cells_V": {"mean": -0.51, "standard_error": 0.103, "cells": 127, "mean_from_the_stack_with_no_layer": -0.246}, "r2SCAN": {"vacuum_step_hafnia_less_silica_eV": -0.898, "slab_gap_eV": 4.237, "highest_filled_state_shares": {"O": 0.95, "Si": 0.0, "Hf": 0.05, "P": 0.0, "La": 0.0}, "lowest_empty_state_shares": {"O": 0.13, "Si": 0.0, "Hf": 0.07, "P": 0.0, "La": 0.79}, "threshold_shift_V": -0.392, "largest_force_left_eV_per_angstrom": 0.278, "dopants": {"La": {"effective_coordination_number": 4.03, "oxygen_bond_angstrom": 2.339, "share_of_its_oxygens_on_Si": 0.25, "share_of_its_oxygens_on_Hf": 0.0}, "P": {"effective_coordination_number": 4.08, "oxygen_bond_angstrom": 1.553, "share_of_its_oxygens_on_Si": 0.0, "share_of_its_oxygens_on_Hf": 0.71}}, "Si_O_Si_bridges": 47, "oxygens_on_one_Si": 2, "O_O_bonds": 0}, "structure_from_the_learned_potentials": {"cell_angstrom": [10.5, 10.5, 30.0], "elements": "O Si O Si O O O Si Si Si Si O O O O O O O Si O O O O O O O O Si Si O O O Si Si Si Si O O O O O Si O Si Si O O Si O O O Si Si Si O O Si O O O O O O O O O O Si Si O O Si O O O Hf Hf O O O O Hf Hf O O Hf O O O Hf Hf O Hf O O O O O O Hf Hf Hf O Hf Hf O O O O O O O O O Hf Hf Hf O O O O Hf Hf O O O Hf O O Hf O Hf Hf O Hf O O O O Hf O O O O O O P O O O O La O O O P La P O P O P O P O O O O O O", "tags": "00011100100010000111001100100010110000110000111000011111110011111011111012211122112222122111112111222211121111111112222122222211112121212212222211111111111111111111111111", "positions_angstrom": [[5.39, 8.342, 5.698], [2.246, 3.444, 5.782], [2.34, 6.485, 7.766], [2.277, 8.982, 11.412], [9.129, 5.302, 10.515], [6.237, 9.206, 12.316], [1.194, 2.421, 5.065], [0.856, 8.887, 6.281], [7.809, 4.636, 9.905], [4.861, 2.137, 6.397], [2.404, 6.354, 6.137], [0.125, 1.775, 7.39], [9.726, 9.329, 10.154], [1.341, 10.381, 5.843], [5.27, 7.155, 8.014], [6.27, 3.005, 6.409], [5.158, 4.375, 8.257], [3.224, 3.904, 9.922], [1.609, 1.343, 11.047], [5.315, 6.733, 12.468], [3.773, 2.955, 5.49], [7.704, 4.504, 8.292], [8.672, 9.901, 12.519], [3.283, 4.831, 12.625], [3.962, 6.274, 5.768], [1.108, 8.76, 7.878], [2.312, 8.073, 10.079], [6.443, 4.4, 7.261], [5.823, 9.786, 6.312], [7.312, 9.922, 5.723], [7.438, 0.002, 10.253], [1.628, 7.661, 5.542], [6.532, 5.618, 12.205], [6.429, 2.782, 11.485], [0.986, 2.712, 8.37], [5.941, 8.342, 8.869], [6.418, 5.698, 6.269], [5.719, 9.681, 7.941], [2.575, 0.044, 11.142], [0.804, 8.898, 12.16], [4.353, 1.982, 7.948], [0.433, 1.247, 5.886], [5.031, 0.62, 5.838], [8.786, 10.09, 6.276], [10.083, 9.865, 11.644], [5.105, 8.372, 10.236], [3.511, 8.454, 12.328], [1.553, 7.498, 8.78], [9.752, 8.802, 6.013], [9.444, 0.815, 5.424], [1.853, 4.984, 5.447], [2.552, 4.102, 11.426], [0.124, 5.2, 9.982], [5.036, 8.188, 11.82], [0.142, 0.879, 11.595], [2.128, 2.588, 11.905], [7.221, 10.435, 11.851], [5.26, 2.53, 10.389], [0.121, 3.906, 9.017], [8.699, 10.322, 7.891], [7.55, 8.206, 9.081], [6.646, 5.579, 10.561], [6.17, 4.029, 12.526], [0.304, 6.623, 9.26], [1.563, 1.725, 9.492], [2.088, 3.343, 7.381], [1.203, 4.998, 11.151], [8.39, 9.591, 9.277], [4.453, 3.176, 9.115], [7.726, 3.154, 10.583], [6.712, 1.392, 12.31], [5.295, 6.881, 6.412], [2.492, 0.751, 18.776], [7.809, 0.544, 24.931], [7.481, 9.294, 23.118], [2.231, 4.087, 19.755], [7.057, 7.608, 19.405], [0.914, 3.93, 21.272], [10.25, 0.549, 24.88], [4.952, 9.301, 22.922], [8.977, 0.596, 20.334], [0.876, 1.264, 17.563], [1.119, 4.044, 23.407], [2.558, 4.043, 24.933], [5.0, 7.549, 24.88], [8.955, 5.794, 24.507], [8.777, 3.653, 20.002], [7.809, 4.044, 24.935], [2.232, 2.294, 23.119], [7.736, 0.599, 18.588], [9.918, 9.212, 20.835], [3.034, 9.065, 20.161], [5.421, 2.807, 17.563], [0.9, 9.604, 19.355], [2.559, 0.543, 24.933], [2.615, 8.238, 17.56], [6.65, 5.594, 19.62], [6.067, 0.645, 21.395], [7.481, 2.296, 23.12], [3.704, 5.794, 24.508], [3.704, 9.293, 24.507], [6.369, 4.046, 23.408], [9.491, 0.919, 17.634], [4.952, 5.528, 20.835], [1.782, 7.546, 19.302], [2.231, 9.294, 23.118], [6.104, 3.882, 21.307], [6.021, 6.646, 15.468], [5.047, 1.545, 16.021], [3.612, 3.93, 21.223], [0.827, 2.552, 19.196], [5.632, 7.554, 21.067], [8.462, 7.937, 20.754], [9.241, 8.054, 16.04], [10.066, 2.435, 20.753], [1.118, 0.544, 23.407], [8.955, 2.295, 24.508], [10.25, 4.05, 24.877], [10.204, 2.302, 22.923], [7.454, 2.688, 17.762], [7.81, 7.544, 24.932], [1.119, 7.545, 23.405], [8.954, 9.294, 24.507], [2.559, 7.543, 24.931], [10.203, 9.304, 22.921], [10.203, 5.803, 22.922], [4.975, 9.566, 20.845], [0.851, 7.716, 21.108], [3.523, 0.666, 20.892], [8.062, 4.506, 18.403], [2.231, 5.793, 23.118], [4.893, 2.32, 20.804], [6.369, 7.544, 23.407], [6.184, 4.756, 17.15], [6.368, 0.544, 23.406], [8.262, 6.637, 17.9], [7.482, 5.794, 23.121], [10.25, 7.55, 24.878], [3.103, 6.075, 19.896], [3.704, 2.294, 24.509], [4.954, 2.3, 22.924], [4.999, 4.048, 24.88], [5.0, 0.546, 24.879], [4.953, 5.803, 22.923], [1.168, 3.02, 16.587], [5.474, 7.124, 17.86], [2.821, 9.189, 16.396], [1.808, 10.338, 16.343], [8.616, 8.956, 18.348], [2.904, 8.443, 15.091], [5.82, 1.571, 19.08], [7.482, 8.033, 14.429], [1.135, 0.486, 21.198], [1.068, 5.315, 15.614], [5.762, 9.892, 14.711], [5.483, 0.046, 16.025], [2.914, 6.156, 14.428], [5.39, 6.092, 16.754], [6.725, 10.426, 16.899], [0.716, 4.495, 16.842], [1.461, 5.063, 18.09], [9.264, 7.801, 17.524], [3.998, 5.565, 16.406], [2.212, 10.481, 20.079], [0.091, 7.401, 18.123], [4.267, 9.823, 16.748], [7.725, 6.266, 13.039], [9.712, 4.494, 17.175], [3.994, 3.324, 18.855], [6.318, 9.495, 19.379]]}, "structure_after_r2SCAN": {"cell_angstrom": [10.5, 10.5, 30.0], "elements": "O Si O Si O O O Si Si Si Si O O O O O O O Si O O O O O O O O Si Si O O O Si Si Si Si O O O O O Si O Si Si O O Si O O O Si Si Si O O Si O O O O O O O O O O Si Si O O Si O O O Hf Hf O O O O Hf Hf O O Hf O O O Hf Hf O Hf O O O O O O Hf Hf Hf O Hf Hf O O O O O O O O O Hf Hf Hf O O O O Hf Hf O O O Hf O O Hf O Hf Hf O Hf O O O O Hf O O O O O O P O O O O La O O O P La P O P O P O P O O O O O O", "tags": "00011100100010000111001100100010110000110000111000011111110011111011111012211122112222122111112111222211121111111112222122222211112121212212222211111111111111111111111111", "positions_angstrom": [[5.39, 8.342, 5.698], [2.246, 3.444, 5.782], [2.34, 6.485, 7.766], [2.314, 8.952, 11.415], [9.148, 5.287, 10.518], [6.2, 9.261, 12.334], [1.194, 2.421, 5.065], [0.856, 8.887, 6.281], [7.84, 4.612, 9.898], [4.861, 2.137, 6.397], [2.404, 6.354, 6.137], [0.125, 1.775, 7.39], [9.745, 9.292, 10.129], [1.341, 10.381, 5.843], [5.27, 7.155, 8.014], [6.27, 3.005, 6.409], [5.158, 4.375, 8.257], [3.232, 3.87, 9.908], [1.616, 1.31, 11.025], [5.412, 6.712, 12.499], [3.773, 2.955, 5.49], [7.704, 4.504, 8.292], [8.712, 9.858, 12.507], [3.386, 4.727, 12.587], [3.962, 6.274, 5.768], [1.108, 8.76, 7.878], [2.337, 8.055, 10.069], [6.443, 4.4, 7.261], [5.823, 9.786, 6.312], [7.312, 9.922, 5.723], [7.462, -0.023, 10.271], [1.628, 7.661, 5.542], [6.574, 5.578, 12.163], [6.469, 2.745, 11.479], [0.986, 2.712, 8.37], [5.941, 8.342, 8.869], [6.418, 5.698, 6.269], [5.719, 9.681, 7.941], [2.586, 0.019, 11.117], [0.83, 8.877, 12.141], [4.353, 1.982, 7.948], [0.433, 1.247, 5.886], [5.031, 0.62, 5.838], [8.786, 10.09, 6.276], [10.103, 9.83, 11.621], [5.158, 8.313, 10.262], [3.552, 8.46, 12.331], [1.553, 7.498, 8.78], [9.752, 8.802, 6.013], [9.444, 0.815, 5.424], [1.853, 4.984, 5.447], [2.57, 4.061, 11.413], [0.148, 5.192, 9.996], [5.079, 8.181, 11.865], [0.146, 0.85, 11.555], [2.124, 2.556, 11.89], [7.256, 10.395, 11.882], [5.294, 2.516, 10.381], [0.121, 3.906, 9.017], [8.699, 10.322, 7.891], [7.556, 8.203, 9.04], [6.658, 5.544, 10.529], [6.192, 4.001, 12.516], [0.315, 6.614, 9.267], [1.574, 1.717, 9.475], [2.088, 3.343, 7.381], [1.238, 4.974, 11.15], [8.399, 9.578, 9.278], [4.474, 3.164, 9.118], [7.76, 3.134, 10.576], [6.773, 1.378, 12.321], [5.295, 6.881, 6.412], [3.145, -0.109, 18.946], [8.469, -0.342, 25.099], [8.14, 8.408, 23.285], [2.892, 3.25, 19.975], [7.698, 6.761, 19.539], [1.567, 3.06, 21.461], [10.909, -0.337, 25.048], [5.612, 8.414, 23.089], [9.625, -0.254, 20.473], [1.536, 0.454, 17.744], [1.778, 3.158, 23.574], [3.218, 3.157, 25.1], [5.659, 6.662, 25.047], [9.614, 4.908, 24.674], [9.484, 2.826, 20.181], [8.468, 3.158, 25.103], [2.891, 1.408, 23.286], [8.385, -0.229, 18.744], [10.586, 8.352, 21.001], [3.678, 8.183, 20.321], [6.087, 2.103, 17.757], [1.554, 8.744, 19.51], [3.219, -0.343, 25.1], [3.336, 7.399, 17.714], [7.243, 4.722, 19.706], [6.717, -0.234, 21.548], [8.141, 1.409, 23.287], [4.363, 4.907, 24.675], [4.364, 8.406, 24.674], [7.028, 3.159, 23.575], [10.152, 0.114, 17.784], [5.606, 4.649, 20.999], [2.418, 6.663, 19.412], [2.891, 8.408, 23.286], [6.767, 3.005, 21.461], [6.352, 5.757, 15.4], [5.663, 0.836, 16.255], [4.256, 3.059, 21.436], [1.502, 1.693, 19.393], [6.3, 6.677, 21.212], [9.127, 7.098, 20.862], [9.685, 7.153, 16.145], [10.728, 1.57, 20.932], [1.777, -0.342, 23.575], [9.614, 1.408, 24.676], [10.909, 3.163, 25.044], [10.863, 1.415, 23.09], [8.116, 1.877, 17.967], [8.469, 6.658, 25.1], [1.778, 6.658, 23.572], [9.614, 8.408, 24.675], [3.218, 6.656, 25.098], [10.862, 8.417, 23.088], [10.862, 4.917, 23.089], [5.618, 8.688, 21.008], [1.483, 6.825, 21.21], [4.179, -0.213, 21.055], [8.777, 3.671, 18.579], [2.891, 4.906, 23.286], [5.56, 1.448, 20.97], [7.028, 6.658, 23.574], [7.028, 3.963, 17.136], [7.028, -0.343, 23.574], [9.019, 5.772, 18.163], [8.141, 4.907, 23.288], [10.91, 6.663, 25.045], [3.771, 5.231, 20.092], [4.364, 1.407, 24.676], [5.613, 1.414, 23.092], [5.658, 3.162, 25.047], [5.659, -0.34, 25.046], [5.612, 4.917, 23.09], [1.922, 2.245, 16.837], [6.315, 6.335, 17.807], [3.495, 8.397, 16.584], [2.434, 9.497, 16.53], [9.205, 8.132, 18.43], [3.636, 7.683, 15.262], [6.469, 0.752, 19.205], [7.852, 7.469, 14.673], [1.79, -0.394, 21.366], [1.791, 4.54, 15.858], [6.244, 9.239, 14.864], [6.072, -0.66, 16.224], [3.653, 5.402, 14.714], [6.09, 5.207, 16.823], [7.368, 9.637, 16.997], [1.412, 3.707, 17.061], [2.069, 4.316, 18.356], [9.883, 6.978, 17.632], [4.707, 4.55, 16.768], [2.868, 9.603, 20.238], [0.786, 6.696, 18.097], [4.895, 9.099, 16.972], [7.854, 6.116, 12.945], [10.403, 3.644, 17.328], [4.684, 2.534, 19.089], [6.938, 8.641, 19.518]]}, "run_times": ["melt and quench of 2 cells with the learned potential PET-MAD, 64 runs (170 atoms): 2,454 to 5,757 s each on 4 vCPUs (AMD EPYC, Intel Xeon).", "r²SCAN relaxation, 128 runs (170 atoms): 108 to 1,222 s each on 16 vCPUs (AMD EPYC, Intel Xeon).", "HSE06 single point, 4 runs (170 atoms): 408 to 921 s each on 16 vCPUs (AMD EPYC, Intel Xeon)."]}